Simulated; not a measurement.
{"formula": "Ba5Sn2Te2", "space_group": "Cmce", "property": "relaxed structure and formation energy", "method": {"name": "r²SCAN+rVV10", "program": "dft"}, "notes": ["A learned potential took the relaxation's first steps, and DFT finished it. No distortion of lower symmetry was looked for, except any that an order of spins or orbitals brings, so the crystal may be unstable against one.", "The values with spin–orbit coupling rest on a further run, with no atom moved. All the others leave it out.", "The hull is built from a list of measured and predicted phases of these elements, in the same method. Most of those were relaxed by a learned potential and then loosely by DFT, which in a few left the potential's cell as it was.", "A label such as Ba1 counts that element's sites, in the structure's order.", "The formation energy is relative to bcc Ba, grey Sn and trigonal Te.", "Our list of phases has no other structure of this formula, so none was compared.", "Without spin–orbit coupling, a narrow gap in r²SCAN+rVV10 of a compound of Sb, Te, Hg or Tl can be too wide as well as too narrow."], "caution": "Some of these results are doubtful; see the notes after them.", "values": {"formation_energy_eV_per_atom": -1.42, "energy_above_hull_meV_per_atom": 0, "cohesive_energy_eV_per_atom": 3.98, "band_gap_eV": 0.59, "gap_is_direct": false, "least_direct_gap_eV": 0.6, "density_g_per_cm3": 5.31, "volume_Å3_per_atom": 40.96, "magnetic_order": "none", "formation_energy_with_spin_orbit_eV_per_atom": -1.419, "band_gap_with_spin_orbit_eV": 0.58, "least_direct_gap_with_spin_orbit_eV": 0.6, "dimensions_of_bonding": 3, "is_polar": false, "nearest_neighbours_Å": {"Sn–Sn": 3.0, "Ba–Te": 3.56}, "neighbours": {"Ba1": "2 Te at 3.59 Å and 4 Sn (2 at 3.66 and 2 at 3.67 Å)", "Ba2": "3 Te (1 at 3.56, 1 at 3.58 and 1 at 3.60 Å) and 3 Sn (1 at 3.59, 1 at 3.61 and 1 at 3.67 Å)", "Sn": "1 Sn at 3.00 Å and 8 Ba at 3.59 to 3.67 Å", "Te": "7 Ba at 3.56 to 3.60 Å"}, "lowest_mixture_of_other_formulas": [{"formula": "Ba3Sn2", "space_group": "P4_32_12", "share_of_atoms": 0.556, "formation_energy_eV_per_atom": -0.834, "structure_is_from": "the Materials Project"}, {"formula": "BaTe", "space_group": "Fm-3m", "share_of_atoms": 0.444, "formation_energy_eV_per_atom": -2.114, "structure_is_from": "the Materials Project"}], "energy_above_that_mixture_meV_per_atom": -17}, "structure": {"cell": {"a": 17.668, "b": 9.13, "c": 9.142}, "sites": [["Ba", "4a", 0, 0, 0], ["Ba", "16g", 0.1373, 0.1723, 0.331], ["Sn", "8f", 0, 0.1161, 0.6157], ["Te", "8d", 0.203, 0, 0]], "relaxed_in": "r²SCAN+rVV10", "before_relaxation": {"source": "a guess, made by putting other elements into another crystal's structure, and relaxing or resizing it with learned potentials", "space_group": "Cmce", "cell": {"a": 17.759, "b": 9.165, "c": 9.186}, "sites": [["Ba", "4a", 0, 0, 0], ["Ba", "16g", 0.1368, 0.1723, 0.3311], ["Sn", "8f", 0, 0.1151, 0.6149], ["Te", "8d", 0.2025, 0, 0]]}}, "notes_on_the_results": {"notes": ["With a gap as narrow as this crystal's, r²SCAN+rVV10 can put the wrong valley lowest, as it does in Ge.", "Through its 2 Te, Ba1 shares corners with 12 Ba (Ba–Te–Ba 71 to 142°). Through its 3 Te, Ba2 shares edges with 2 Ba, and corners with 14 Ba (Ba–Te–Ba 71 to 144°). That count leaves out Sn.", "The relaxed crystal is itself among the listed phases, one built by analogy with a form of Pr₅Sn₂Te₂.", "No moments survive from a start with parallel spins.", "The band gap is indirect, from the zone-boundary point k = (0.5, 0.5, 0.5) to a point near k = (0, 0.53, 0.42). At their nearest, the two edges' k-points lie 0.19 Å⁻¹ apart. The least direct gap lies at a point near k = (0, 0.51, 0.45). Here k is in the reciprocal axes of the conventional cell."], "on_the_method": {"known_error": "On compounds with a large volume per atom in our tests, it missed measured formation enthalpies by 0.06 eV per atom and volumes by 1.7% on average. Its competing phases and elements may have used any of our builds. Put on one zero, their energies agreed within 0.13 meV per atom in nine of ten, but about one magnetic run in fifty ended in another state."}}, "run_times": {"relaxation_and_ground_state": ["The learned potential PET-MAD, first guess at the structure, which DFT may not use (18 atoms): 10 s on 4 vCPUs (Intel Xeon).", "r²SCAN+rVV10 single point (18 atoms, 3×3×3 k-mesh, spin-polarised): 18 s on 16 vCPUs (AMD EPYC).", "r²SCAN+rVV10 single point (18 atoms, 3×3×3 k-mesh): 18 s on 4 vCPUs (AMD EPYC).", "r²SCAN+rVV10 relaxation, 2 runs (18 atoms): 18 s (72 k-points, 2 steps) and 22 s (36 k-points, 6 steps) on 16 vCPUs (AMD EPYC).", "r²SCAN+rVV10 single point with band energies, 4 runs (18 atoms, 36 k-points): from 16 s (bands at 15 k-points) to 26 s (bands at 53 k-points) on 16 vCPUs (AMD EPYC), summing to 82 s.", "r²SCAN+rVV10+SOC single point with band energies (18 atoms, 3×3×3 k-mesh, bands at 15 k-points): 22 s on 16 vCPUs (AMD EPYC).", "Together these used 45 vCPU-minutes."]}}